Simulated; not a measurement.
{"formula": "LiTlHPO3", "space_group": "C2", "property": "point defect", "of": {"defect": "Li vacancy"}, "method": {"name": "DD-RSH-CAM supercell at one k-point, with the atoms held where r²SCAN+rVV10 left them after a search in PBEsol, and corrected for its size", "program": "VASP 6.6.1, with our DFT code for the band gap and the permittivities, and pydefect 0.10.1 for the correction"}, "notes": ["Charges from +3 to −3 were calculated, in a supercell of 84 atoms whose images lie 10.6 Å apart. There, at one mean-value k-point, away from Γ, VASP relaxed 22 defect structures with PBEsol, and then, with r²SCAN+rVV10, the best at each charge that the defect held. A relaxation stops, often at its first step in the second functional, once it is predicted to gain under 4 meV more in the first or 8 meV in the second, and that gain is counted. One that runs out of steps may have up to 50 meV left. The size correction (after Kumagai and Oba) uses a static permittivity of 9.6 to 13.7 by axis.", "The remaining notes are on the crystal's structure and ground state.", "The gap in r²SCAN+rVV10 is typically 20 to 30% too narrow, by our tests.", "With spin–orbit coupling a gap in r²SCAN+rVV10 is usually too narrow, so it needn't be nearer the real one than the gap without."], "caution": "Some of these results are doubtful; see the notes after them.", "structure": {"cell": {"a": 14.194, "b": 5.006, "c": 5.317, "beta": 90.73}, "sites": [["Li", "4c", 0.2483, 0, 0.1843], ["Tl", "4c", 0.0891, 0.0319, 0.7497], ["H", "4c", 0.0568, 0.6013, 0.2177], ["P", "4c", 0.1429, 0.4919, 0.3083], ["O", "4c", 0.1362, 0.1904, 0.268], ["O", "4c", 0.1494, 0.5633, 0.5871], ["O", "4c", 0.2202, 0.6218, 0.1512]], "relaxed_in": "r²SCAN+rVV10", "starting_structure": "a measured one from the Crystallography Open Database"}, "values": {"host_band_gap_eV": 6.35, "stable_charges": [0, -1, -2, -3], "further_charges_may_be_stable": true, "transition_levels": [{"charges": "0/-1", "above_valence_band_eV": 1.72, "below_conduction_band_eV": 4.63}, {"charges": "-1/-2", "above_valence_band_eV": 5.83, "below_conduction_band_eV": 0.52}, {"charges": "-2/-3", "above_valence_band_eV": 6.22, "below_conduction_band_eV": 0.13}]}, "ground_state": {"method": "r²SCAN+rVV10", "program": "our DFT code", "energy_above_hull_meV_per_atom": 1, "magnetic_order": "none"}, "notes_on_the_results": {"notes": ["VASP then ran DD-RSH-CAM on five of the defect's structures and on the perfect cell, with the atoms held. Those are the states that were stable in r²SCAN or might become so, and the hybrid hasn't tested any other charge. The valence-band top is the perfect cell's highest level, moved by r²SCAN's step from its k-point to the true top, and the gap of 6.3 eV is DD-RSH-CAM's by our DFT code. These values leave out spin–orbit coupling, which narrows the ground state's gap by 0.39 eV. DD-RSH-CAM's share of exact exchange falls from 100% at short range to 30% at long range, which is the inverse of the crystal's electronic permittivity, and is half way between at 0.4 Å.", "As the Fermi level rises through the gap, the defect's charge goes from 0 to −1, then −2, then −3. (0/−1) lies 1.72 eV above the valence-band top and 4.63 eV below the conduction-band bottom. (−1/−2) lies 5.83 eV above the valence-band top and 0.52 eV below the conduction-band bottom. (−2/−3) lies 6.22 eV above the valence-band top and 0.13 eV below the conduction-band bottom. No positive state was found to be stable in the gap (but no starting structure put a second hole into the first one's distortion).", "Counting from the valence-band top, the study from r²SCAN+rVV10's energies, in HSE06's gap of 5.1 eV, has (0/−1) at 1.43 eV; (−1/−2) at 4.89 eV. That puts (0/−1) 3.71 eV and (−1/−2) 0.24 eV below HSE06's conduction-band bottom. That study's energy at a charge of 0 isn't plain r²SCAN's, whose self-interaction tends to spread a carrier. The trapped hole's energy is taken from its orbital, as calculated in the same structure without that carrier.", "At a charge of −1, its 4 nearest O (at first 1.91 to 1.94 Å away) move by 0.1 to 0.5 Å outwards. At a charge of −2, with one unpaired electron and 73% of the atoms' spin on two Tl, its 4 nearest O (at first 1.91 to 1.94 Å away) move by up to 0.5 Å outwards. At a charge of 0, with one unpaired electron and 49% of the atoms' spin on one Tl, its 4 nearest O (at first 1.91 to 1.94 Å away) move by up to 0.4 Å outwards. At a charge of −3, its 4 nearest O (at first 1.91 to 1.94 Å away) move by up to 0.6 Å outwards.", "With self-interaction taken out, the study in r²SCAN traps a hole 1.43 eV from the valence-band top, at a charge of 0. Methods can differ by half an eV or more on such a carrier, even on one structure.", "At a charge of +1, r²SCAN+rVV10's own state would be stable. It is left out, since this method can't put a further hole's energy on the same footing as the trapped first one's, so the defect may well turn positive. That near the conduction-band bottom, and at so high a charge, (−2/−3) may not lie in the gap at all, given the error of the correction for the cell's size.", "In the study in r²SCAN, the last electron at a charge of −2 and −3 is bound hardly more deeply, if at all, than one that traps itself in the perfect crystal, which gains 0.86 eV with its self-interaction avoided. So it may belong or pass to the host, and those charges may not be stable. In our tests on nine oxides of Zn, Cd or main-group metals, DD-RSH-CAM's gap was always wider than the measured one, by 0.7 eV on average. So this gap may be too wide, and levels may lie nearer one edge or both than is given."], "on_the_method": {"known_error": "This sort of defect wasn't checked systematically, but donors' levels deeper than 0.1 eV were 0.4 eV from measured ones on average, and anion vacancies' 0.2 eV."}}, "run_times": {"this_property": ["Our DFT code, r²SCAN DFPT permittivity and Born charges with their ground state (14 atoms, 60 k-points, further k-points of its own for the field's response): 12 s on 16 vCPUs (AMD EPYC).", "Our DFT code, RPA@r²SCAN dielectric matrix at one q-point with its ground state (14 atoms, 6 k-points, 788 empty bands, 150 eV screening cutoff): 33 s on 16 vCPUs (Intel Xeon).", "Our DFT code, DD-RSH-CAM single point (14 atoms, 36 k-points): 37 s on 16 vCPUs (Intel Xeon).", "Our DFT code, DD-RSH-CAM's screened stand-in single point with band energies (14 atoms, 36 k-points, bands at 7 k-points): 75 s on 16 vCPUs (Intel Xeon).", "Our DFT code, r²SCAN single point, 2 runs (14 atoms): 11 s (60 k-points) and 19 s (192 k-points) on 4 vCPUs (AMD EPYC).", "Our DFT code, r²SCAN single point with band energies, 2 runs (14 atoms, 60 k-points): 8 s (bands at 68 k-points) and 11 s (bands at 110 k-points) on 16 vCPUs (AMD EPYC).", "Our DFT code, HSE06 single point with band energies (14 atoms, 36 k-points, bands at 7 k-points): 58 s on 16 vCPUs (Intel Xeon).", "Our DFT code, r²SCAN single point with band energies (14 atoms, 100 k-points, bands at 4 k-points): 15 s on 4 vCPUs (Intel Xeon).", "Our DFT code, r²SCAN DFPT Γ-point phonons, permittivity and Born charges with their ground state (14 atoms, 60 k-points, further k-points of its own for the field's response): 39 s on 16 vCPUs (Intel Xeon).", "pydefect, finite-size charge corrections, 39 runs: 1 to 4 s each on 4 vCPUs, summing to 95 s.", "Its runs, timed or not, include those on the perfect crystal, and the semilocal search for the defect's structures."]}}